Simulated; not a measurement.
{"formula": "BiTaO4", "space_group": "Pnna", "property": "an insulator's gap by GW with its levels iterated, and r²SCAN's screening held", "method": {"name": "evGW₀, starting from the crystal as relaxed in r²SCAN", "program": "VASP 6.6.1; our DFT code", "as_run": ["evGW₀, by VASP on top of our DFT code's G₀W₀, on the structure that r²SCAN relaxed in our DFT code, without spin–orbit coupling or phonons. The levels in G are iterated, while the orbitals and the screening stay r²SCAN's."], "by_quantity": ["band gap, least direct gap: evGW₀"], "in_general": "The quasiparticle levels are put back into the Green's function until they reproduce themselves, while the orbitals and the screening stay r²SCAN's. That suits s and p semiconductors, and fails where r²SCAN's bands are poor. Spin–orbit coupling and phonons are left out. On nine simple solids it missed measured gaps, with phonons' effect removed, by 0.1 eV on average and 0.4 at worst. Our DFT code calculates the first step and VASP the further cycles. Our own scripts extrapolate the first step in plane waves and k-points, add the cycles' change, and interpolate onto denser bands."}, "notes": ["evGW₀, by VASP on top of our DFT code's G₀W₀, on the structure that r²SCAN relaxed in our DFT code, without spin–orbit coupling or phonons. The levels in G are iterated, while the orbitals and the screening stay r²SCAN's."], "structure": {"cell": {"a": 5.66, "b": 11.8, "c": 4.984}, "sites": [["Bi", "4c", 0.25, 0, 0.2209], ["Ta", "4d", 0.6363, 0.25, 0.25], ["O", "8e", 0.0848, 0.0977, 0.9123], ["O", "8e", 0.1435, 0.6959, 0.0059]], "relaxed_in": "r²SCAN", "starting_structure": "a measured one from the Crystallography Open Database"}, "values": {"band_gap_by_evGW₀_in_eV": 4.78, "least_direct_gap_by_evGW₀_in_eV": 4.82}, "notes_on_the_results": {"notes": ["Band gap by evGW₀: 4.78 eV, indirect, from Γ to a point near k = (0.19, 0, 0). At their nearest, the two edges' k-points lie 0.21 Å⁻¹ apart. The least direct gap is 4.82 eV, at Γ. Other k-points, in another valley or along a flat band, lie so near an edge in energy that whether the gap is direct is too close to tell. Taken at face value, the valence band is 0.04 eV lower at the zone-boundary point k = (0, 0.5, 0) than at Γ. Here k is in the reciprocal axes of the conventional cell.", "Between the two edge states r²SCAN gives a gap of 3.54 eV, one step of GW from it gives 4.63 and evGW₀ gives 4.78.", "One step keeps only the share Z of the correction, 0.75 at the top and 0.82 at the bottom, and iterating the levels restores part of the rest.", "Convergence: the first step is our DFT code's, extrapolated in its k-mesh and basis, with a remainder that is fitted to higher cutoffs in small cells. What the cycles add to it is VASP's, on 4 k-points with the screening cut off at 100 eV. The numerical error is about ±0.12 eV, its largest part from the first step's extrapolations.", "Spin–orbit coupling narrows r²SCAN's gap by 0.27 eV, which isn't included."], "on_the_method": {"caveats": ["The numerical error is about ±0.12 eV, its largest part from the first step's extrapolations."], "uncertainty_of_the_calculation": {"band gap": "0.12 eV"}}}, "run_times": {"this_calculation": ["Our DFT code, G₀W₀@r²SCAN quasiparticle energies with their ground state, 3 runs (24 atoms): from 2.8 min (2 k-points, 860 bands, 100 eV screening cutoff) to 13 min (8 k-points, 860 bands, 100 eV screening cutoff) on 4 vCPUs (Intel Xeon), summing to 23 min.", "Our DFT code, G₀W₀@r²SCAN quasiparticle energies with their ground state, 3 runs (24 atoms): from 5.1 min (2 k-points, 1,750 bands, 165 eV screening cutoff) to 21 min (2 k-points, 3,317 bands, 260 eV screening cutoff) on 16 vCPUs, summing to 38 min.", "Our DFT code, r²SCAN single point with band energies, 2 runs (24 atoms, 24 k-points): 14 s (bands at 1 k-point) and 18 s (bands at 7 k-points) on 4 vCPUs.", "Our DFT code, r²SCAN+SOC single point with band energies (24 atoms, 24 k-points, with a search for the band edges over many further k-points): 8.2 min on 16 vCPUs (Intel Xeon)."]}}